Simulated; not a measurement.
{"formula": "V6MoRh", "space_group": "Cmmm", "property": "Bader charges", "method": {"name": "r²SCAN, with Bader's analysis of the density", "program": "our DFT code", "known_error": "In our tests on over 100 crystals, our DFT code's and VASP's mean charges of an element differed by 0.01 e in the median, and by about 0.3 e at most, in perchlorates, where our DFT code's match a calculation with all the electrons."}, "notes": ["Sites are numbered by element in the order of the structure's list, and are given only where an element's atoms differ by 0.05 e or more.", "A Bader charge is not an oxidation state: in a salt it's usually smaller, and in an alloy it also counts how the atoms share the space.", "Our own script averages the atoms' charges, and gives any maximum of the density on a bond between two like atoms of a non-metal or metalloid to those atoms.", "Electrons between the atoms, as in an electride, count as an atom's unless the density has a maximum there."], "structure": {"cell": {"a": 5.998, "b": 8.537, "c": 4.21}, "sites": [["V", "4e", 0.25, 0.25, 0], ["V", "4h", 0.2439, 0, 0.5], ["V", "4j", 0, 0.2508, 0.5], ["Mo", "2a", 0, 0, 0], ["Rh", "2b", 0.5, 0, 0]], "relaxed_in": "r²SCAN", "starting_structure": "a calculated one from the Alexandria database"}, "values": {"mean_charges_e": {"V": 0.44, "Mo": -0.84, "Rh": -1.78}, "charges_of_unlike_sites_e": {"V1": 0.51, "V2": 0.52, "V3": 0.28}, "mean_basin_volumes_Å3": {"V": 11.7, "Mo": 17.9, "Rh": 19.8}}, "ground_state": {"method": "r²SCAN", "program": "our DFT code", "energy_above_hull_meV_per_atom": 7, "magnetic_order": "none"}, "run_times": {"this_property": ["Our DFT code, r²SCAN single point with Bader charges (8 atoms, 768 k-points): 41 s on 4 vCPUs (AMD EPYC)."]}}